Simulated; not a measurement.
{"formula": "Ca4Pu3TiN8", "space_group": "R-3m", "property": "relaxed structure and formation energy", "method": {"name": "r²SCAN", "program": "dft", "known_error": "On compounds of Pa to Cm in our tests, with or without rVV10, it missed over 50 measured formation enthalpies by 0.07 to 0.08 eV per atom and 147 volumes by 2.2% on average."}, "notes": ["A learned potential took the relaxation's first steps, and DFT finished it. No distortion of lower symmetry was looked for, except any that an order of spins or orbitals brings, so the crystal may be unstable against one.", "The values with spin–orbit coupling rest on a further run, with no atom moved and the spins started along c. All the others leave it out. With Pa to Cm we haven't tested the coupling's effect on the formation energy against measurement, and it can differ much between functionals and between programs.", "The hull is built from a list of measured and predicted phases of these elements, in the same method. Most of those were relaxed by a learned potential and then loosely by DFT, which in a few left the potential's cell as it was.", "In our tests the cohesive energies of 22 transition metals missed by 0.4 eV per atom on average, and a compound carries its elements' errors in proportion.", "In our tests the cohesive energies of Th to Cm missed by up to 1 eV per atom.", "The density takes Pu's mass number as 244.", "The states at the Fermi level are averaged over about 0.1 eV.", "A label such as Ca1 counts that element's sites, in the structure's order.", "Our list of phases has no other structure of this formula, so none was compared.", "A partly filled 5f shell has several states in r²SCAN, and a calculation can end in one that is up to 0.1 eV per atom above the lowest, with another gap and another ranking of the magnetic orders. In our tests, r²SCAN's volumes for metals with moments on plutonium ran from 6% too small to 10% too large.", "The moments on plutonium are the spins alone, without the orbital moment, which opposes the spin and is usually as large or larger. The real moments on plutonium, and their order, may be quite different, and in many such metals they vanish.", "Plutonium has no stable isotope, so this crystal is radioactive.", "r²SCAN can give a metal moments that are too large, or that the real one lacks, and can choose the wrong order."], "caution": "Some of these results are doubtful; see the notes after them.", "values": {"formation_energy_eV_per_atom": -1.447, "energy_above_hull_meV_per_atom": 49, "cohesive_energy_eV_per_atom": 5.26, "band_gap_eV": 0.0, "states_at_fermi_level_per_eV_per_atom": 0.08, "unenhanced_sommerfeld_coefficient_mJ_per_K2_per_mol_of_atoms": 0.2, "density_g_per_cm3": 7.71, "volume_Å3_per_atom": 14.17, "magnetic_order": "ferromagnetic", "kind_of_order_is_decided_in_this_method": false, "net_moment_μB_per_formula_unit": 12.0, "formation_energy_with_spin_orbit_eV_per_atom": -1.47, "band_gap_with_spin_orbit_eV": 0.0, "states_at_fermi_level_with_spin_orbit_per_eV_per_atom": 0.41, "dimensions_of_bonding": 3, "is_polar": false, "nearest_neighbours_Å": {"Ti–N": 2.23, "Pu–N": 2.34, "Ca–N": 2.51}, "neighbours": {"Ca1": "6 N at 2.62 Å [CaN₆ octahedron, angles 86 to 94°]", "Ca2": "6 N at 2.51 Å [CaN₆ octahedron, angles 81 to 99°]", "Pu": "6 N at 2.34 Å, 4 Pu at 3.41 Å and 2 Ti at 3.41 Å [PuN₆ octahedron, angles 81 to 99°]", "Ti": "6 N at 2.23 Å and 6 Pu at 3.41 Å [TiN₆ octahedron, angles 86 to 94°]", "N1": "3 Pu at 2.34 Å and 3 Ca at 2.51 Å", "N2": "1 Ti at 2.23 Å, 2 Pu at 2.34 Å and 3 Ca (2 at 2.51 and 1 at 2.62 Å)"}, "shortest_distances_of_other_pairs_Å": {"Ca–Ca": 3.41, "Ca–Pu": 3.43, "Ca–Ti": 3.43}, "lowest_mixture_of_other_formulas": [{"formula": "CaPuN2", "space_group": "R-3m", "share_of_atoms": 0.75, "formation_energy_eV_per_atom": -1.448, "structure_is_from": "Alexandria"}, {"formula": "CaTiN2", "space_group": "Pmmn", "share_of_atoms": 0.25, "formation_energy_eV_per_atom": -1.64}], "energy_above_that_mixture_meV_per_atom": 49}, "structure": {"cell": {"a": 6.822, "c": 16.872}, "sites": [["Ca", "3a", 0, 0, 0], ["Ca", "9e", 0.5, 0, 0], ["Pu", "9d", 0.5, 0, 0.5], ["Ti", "3b", 0, 0, 0.5], ["N", "6c", 0, 0, 0.2415], ["N", "18h", 0.159, 0.841, 0.5709]], "relaxed_in": "r²SCAN", "before_relaxation": {"source": "a calculated one from the Alexandria database", "space_group": "R-3m", "cell": {"a": 6.818, "c": 16.848}, "sites": [["Ca", "3a", 0, 0, 0], ["Ca", "9e", 0.5, 0, 0], ["Pu", "9d", 0.5, 0, 0.5], ["Ti", "3b", 0, 0, 0.5], ["N", "6c", 0, 0, 0.2388], ["N", "18h", 0.1612, 0.8388, 0.57]]}}, "notes_on_the_results": {"notes": ["Through its 6 N, Ca1 shares edges with 6 Ca and 6 Pu, and corners with 6 Ti. Through its 6 N, Ca2 shares edges with 6 Ca, 4 Pu and 2 Ti, and corners with 6 Pu. Through its 6 N, Pu shares edges with 6 Ca, 4 Pu and 2 Ti, and corners with 6 Ca. Through its 6 N, Ti shares edges with 6 Ca and 6 Pu, and corners with 6 Ca.", "The formation energy is relative to fcc Ca, distorted δ-Pu (not its usual form, antiferromagnetic in r²SCAN, unlike the real metal), ω-Ti (lower in r²SCAN than its usual form) and N₂ molecules.", "The magnetic order is undecided, since the lowest states are too close to rank with confidence.", "It has no gap, as the valence and conduction bands overlap, by at least 0.31 eV. DFT can miss strong correlation in the 5f bands of plutonium, so the real states at the Fermi level may be quite different.", "With spin–orbit coupling it has no gap, as the valence and conduction bands, of both spins together, overlap by at least 0.17 eV. Without it there is none, as they overlap by at least 0.31 eV. The two overlaps come from different k-points, so a change in them needn't all be the coupling's.", "Its bands, in r²SCAN, touch or overlap only slightly, and that functional can close a real gap."]}, "run_times": {"relaxation_and_ground_state": ["The learned potential PET-OMat, first guess at the structure, which DFT may not use (16 atoms): 13 s on 4 vCPUs (AMD EPYC).", "r²SCAN single point (16 atoms, 50 k-points, spin-polarised): 3.8 min on 4 vCPUs (Intel Xeon).", "r²SCAN single point, 12 runs (spin-polarised): from 26 s (16 atoms, 6×6×6 k-mesh, light settings) to 5.5 min (32 atoms, 108 k-points, light settings) on 16 vCPUs (Intel Xeon), summing to 32 min.", "r²SCAN relaxation, 2 runs (spin-polarised): 2.6 min (32 atoms, 108 k-points, 4 steps) and 3.5 min (16 atoms, 6×6×6 k-mesh, 7 steps) on 16 vCPUs (Intel Xeon).", "r²SCAN single point with band energies, 5 runs (16 atoms, 1,024 k-points, spin-polarised): from 98 s (bands at 18 k-points) to 2.9 min (bands at 3 k-points) on 16 vCPUs (Intel Xeon), summing to 11 min.", "r²SCAN single point with density of states (16 atoms, 108 k-points, 864-point k-mesh for the density of states, spin-polarised): 50 s on 16 vCPUs (Intel Xeon).", "r²SCAN+SOC single point with density of states (16 atoms, 108 k-points, 864-point k-mesh for the density of states): 3.1 min on 16 vCPUs (Intel Xeon).", "r²SCAN+SOC single point with band energies (16 atoms, 108 k-points, bands at 17 k-points): 3.4 min on 16 vCPUs (Intel Xeon).", "Together these used 15 vCPU-hours."]}}